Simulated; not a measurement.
{"formula": "Pd2Ag6Au", "space_group": "P4_2/mnm", "property": "orbital make-up of the electronic states", "method": {"name": "r²SCAN, with Löwdin's projections of the states", "program": "our DFT code", "known_error": "In our tests on 61 crystals, our DFT code and VASP agreed within 0.05 eV on a centre and 1 point on a share nine times in ten, but another choice of orbitals often changes a share by 10 to 60% of itself, and typically moves a centre by 0.1 eV, or by 0.3 for an early metal's d and 0.7 for a metal's p."}, "notes": ["Our DFT code projects the states on free atoms' orbitals, made orthogonal by Löwdin's method, and our own script averages over energy, so counts and shares are approximate.", "A shell's centre is the mean energy of the middle 80% of its filled states, over all its element's atoms, and its marks are the means around their 10% and 90% points. Its count includes its share of the bonds, so a formally empty shell has one too.", "Energies are from the Fermi level, and states are counted down to −12 eV. A shell may have gaps between its marks, so its centre is a mean and needn't be a level. Weight in a distant band can pull a mark far out, and the centre too.", "Densities of states are of both spins, and are converged to about 5%, except beside narrow peaks and in dips. Those at the Fermi level are averaged over about 0.1 eV, so beside a steep edge they take in its tail.", "These states are calculated without spin–orbit coupling, which would split Au 5d."], "caution": "Some of these results are doubtful; see the notes after them.", "values": {"filled_shells": {"Pd 4d": {"electrons_per_atom": 9.6, "centre_eV": -2.12, "lower_mark_eV": -4.7, "upper_mark_eV": -1.2}, "Ag 4d": {"electrons_per_atom": 9.9, "centre_eV": -4.61, "lower_mark_eV": -6.0, "upper_mark_eV": -2.9}, "Au 5d": {"electrons_per_atom": 9.8, "centre_eV": -4.24, "lower_mark_eV": -5.9, "upper_mark_eV": -2.2}}, "states_at_the_fermi_level_per_eV_per_atom": 0.32, "mean_states_per_eV_per_atom_in_ranges_from_the_fermi_level": {"−1.5 to 0 eV": 0.56, "−0.3 to 0 eV": 0.28, "0 to 0.3 eV": 0.3, "0 to 1.5 eV": 0.27}, "shares_at_the_fermi_level_percent": {"Pd 4d": 21, "Ag 4d": 11, "Au 5d": 3, "the rest": 65}, "states_at_the_fermi_level_per_eV_per_atom_of_its_element": {"Pd 4d": 0.31, "Ag 4d": 0.053, "Au 5d": 0.088}}, "structure": {"cell": {"a": 8.617, "c": 4.045}, "sites": [["Pd", "4f", 0.3341, 0.3341, 0], ["Ag", "4g", 0.3328, 0.6672, 0], ["Ag", "8i", 0.0007, 0.6678, 0], ["Au", "2a", 0, 0, 0]], "relaxed_in": "r²SCAN", "starting_structure": "a calculated one from the Alexandria database"}, "ground_state": {"method": "r²SCAN", "program": "our DFT code", "energy_above_hull_meV_per_atom": 5, "magnetic_order": "none"}, "notes_on_the_results": {"notes": ["Within 1.5 eV of the Fermi level the density of states, per eV and atom and averaged over about 0.1 eV, is highest (2.77) at the lower end of that range. Within 1.5 eV of the Fermi level it is lowest (0.21) at −0.70 eV.", "The rest of the states lies in shells that aren't named, such as most elements' outer s, or in no orbital, as between the atoms. At the Fermi level it is so large that the named shells are a poor description. Most metals' empty p shells aren't projected on, so their neighbours' counts and shares take in part of that weight."]}, "run_times": {"this_property": ["Our DFT code, r²SCAN single point with density of states (18 atoms, 144 k-points, 1,024-point k-mesh for the density of states): 67 s on 16 vCPUs (Intel Xeon)."]}}